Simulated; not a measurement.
{"formula": "NdFeSi", "space_group": "P4/nmm", "property": "altermagnetism and spin splitting", "method": {"name": "r²SCAN", "program": "our DFT code", "known_error": "Its classing of a given order agreed with a second analysis for all 137 antiferromagnets in our tests, so it is as sure as the calculated order and structure."}, "notes": ["These values belong to the calculated collinear order, which may well not be the real one, and another order would have others.", "In the calculated order, spins are opposed in half of the Fe–Fe pairs at 2.94 Å and in all at 4.15 Å. The real crystal's pattern can be another.", "The class leaves out the moments of the 4f electrons that are held in the core, and so holds only while those have no order of their own.", "The remaining notes are on the crystal's structure and ground state.", "Nd is calculated as trivalent, with its 4f electrons held in the core, so their moment and levels are left out. Its PAW file is pslibrary's, regenerated with an added f projector that was set by agreement with VASP.", "r²SCAN puts the magnetic metals Cr, Fe and Co too low in energy beside many of their compounds, so one that has been made can seem unstable, most of all where that element is among its competing phases.", "r²SCAN can give a metal moments that are too large, or that the real one lacks, and can choose the wrong order."], "caution": "The crystal's structure or ground state is in some doubt; see the notes after the results.", "structure": {"origin_choice": 2, "cell": {"a": 4.155, "c": 6.837}, "sites": [["Nd", "2c", 0.25, 0.25, 0.3228], ["Fe", "2a", 0.75, 0.25, 0], ["Si", "2c", 0.25, 0.25, 0.8178]], "relaxed_in": "r²SCAN", "starting_structure": "a calculated one from the Materials Project"}, "values": {"is_altermagnet_without_4f_moments": false, "largest_spin_moment_within_a_sphere_without_4f_moments_μB": 2.43}, "ground_state": {"method": "r²SCAN", "program": "our DFT code", "energy_above_hull_meV_per_atom": 67, "magnetic_order_without_4f_moments": "antiferromagnetic"}, "notes_on_the_results": {"notes": ["It isn't an altermagnet, since a translation takes one spin's atoms to the other's, which makes the two spins' bands the same at every k-point. None of the orders that were searched is one.", "The remaining notes are on the crystal's structure and ground state.", "Learned potentials relaxed some other structures of this formula and put them higher, and DFT didn't calculate them, so one may still be lower.", "In its magnetic order, a distortion strains the crystal by up to 0.7%, which is averaged out in the structure that is given."]}}